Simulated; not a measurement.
{"defect": "interstitial H", "place": "2.2 Å from the electrode's outer plane at interface 2", "stack": "orthorhombic Hf₀.₅Zr₀.₅O₂ between TiN(111) electrodes with 5.6 more O per nm²", "series": ["Interstitial H, in a stack of orthorhombic Hf₀.₅Zr₀.₅O₂ between TiN(111) electrodes with 5.6 more O per nm², by its depth", "Interstitials at interface 2, in a stack of orthorhombic Hf₀.₅Zr₀.₅O₂ between TiN(111) electrodes with 5.6 more O per nm², by the element", "Interstitial H at the interface, for orthorhombic Hf₀.₅Zr₀.₅O₂ between electrodes, by the electrode"], "model": "The clean cell has 374 atoms and an area of 160 Å², with sides of 15.2 and 10.5 Å. It repeats the electrode and the oxide with no vacuum, so it's a shorted capacitor with two interfaces, whose outer planes of metal are 18.1 Å apart. The electrode is 7 atomic planes of rock-salt TiN(111), ending in Ti. It's strained by +1.6% and +1.3% in the plane, to fit the oxide, which has r²SCAN's lattice. The oxide has 9 O atoms beyond its formula for each interface. Its interior is polarised across the layers, from interface 2 towards interface 1, and its planes of Hf and Zr alternate. From interface 1 to 2, its planes of 12 cations have 20, 24, 25, 24, 24, 24 and 21 O atoms before, between and after them. The oxide's first layer at interface 1 is polarised the other way, which makes a head-to-head wall about 5 Å in, with an extra O atom. The learned potential PET-MAD annealed its faces from 2200 K, with springs that kept the electrode whole and the layers from mixing. r²SCAN took the lowest of 3 such stacks, tried 14 local disturbances on it (none of the last round lowered it by over 0.06 eV), and relaxed its atoms and period. It is one model, and a real interface has many structures. The Zr atoms at the head-to-head wall can trap electrons, which then count in the charge state of a defect beside them.", "method": "Plane-wave PAW DFT, with waves that fade out about a cutoff of 510 eV and end at 561, a shifted 2×2×1 k-mesh and 0.2 eV of Gaussian smearing, extrapolated to none. The meta-GGA r²SCAN relaxed all the atoms. The screened hybrid HSE06, the meta-GGA LAK and the GGA PBEsol are single points on its structures. Each functional's last run had a search for lower electronic states, and a free spin unless a note says otherwise. A hybrid gives the oxide the widest gap of these, and is the least suited to the metal. The learned potential PET-MAD tried it in 14 voids of this region, and relaxed 27 more starts around the best. r²SCAN relaxed 5 of the resulting forms. Before r²SCAN's lowest form was chosen, another learned potential relaxed 64 distortions of the best so far, and r²SCAN relaxed 1 of the new forms that it gave. The lattice is the clean stack's. Every formation energy includes r²SCAN's step to a 4×4×1 mesh, which is +0.00 eV. The oxide's band edges are its bulk's in the same functional, lined up by the potential at its inner atoms. The cell is neutral, so any charge on the defect comes from the electrodes, whose Fermi level sets it. Every value is for this cell's 6.3 × 10¹³ defects per cm², with no correction to a lone defect. Inside the oxide that density favours smaller charges, lowers a positive defect's levels and raises a negative one's. No value has vibrations or temperature.", "known_errors": "Against 10 measured barriers for electrons, in stacks with stoichiometric interfaces, HSE06 was 1.34 eV off on average (42% of their size), mostly too low. That failed our check, as it did no better between like cases than predicting no change. Against 8 measured barriers for electrons, in stacks with oxidised interfaces, HSE06 was 0.80 eV off on average (25% of their size), mostly too low. That failed our check, as it did no better between like cases than predicting no change. A defect's shift of the barrier had the measured sign in 9 of 9 cases in HSE06, as a median over sites, though 7 of those medians were under 0.1 eV. No formation energy or size of a shift was checked. Where this model's barriers differ from a real gate's, a defect inside the oxide can take another charge there, and its energy differs by about its charge times that. In r²SCAN, doubling the cell's area (at one k-point) lowered the formation energies of charged defects inside the oxide by 0.07 to 0.21 eV in HfO₂ (four cases, averaging 3.5% of their mean size) and by 0.4 to 0.5 eV in SiO₂ (three, 23%). It moved two in amorphous Al₂O₃ by −0.1 and +0.7 eV, the second of which had rebuilt the small cell's glass, and two at an interface by up to 0.06 eV. A harder search, from other random starts, agreed within 0.02 eV in 22 of 23 sampled cases, and lowered one O vacancy in a glass by 1.4 eV (23%). Both used only PET-MAD. Further starts from another learned potential lowered 5 of 50 cases by over 0.1 eV, by a median of 0.4 eV (19%) and up to 4.8, and the method says whether this case had those. No search annealed, so a lower form can still be missed, above all in a glass.", "notes": ["In LAK, r²SCAN and PBEsol the oxide's inner atoms hold a little charge at the Fermi level, in the tails of the electrode's states or in states of their own.", "The clean oxide has filled states of its own in its gap, 1.1 eV under the Fermi level in r²SCAN.", "With a free spin HSE06 makes a false magnet of this electrode (0.19 μB on its average atom), so its values here have no spin."], "conventions": "A formation energy exchanges atoms with H₂ molecules. Edges and peaks count from the Fermi level, and the near atoms' places from the defect, with z rising through the oxide from interface 1 to 2. The barrier runs from the Fermi level to the oxide's conduction edge. The bands' shift fades towards a far electrode because the two are shorted. The barrier's shift follows that of the bands back to the nearer interface, and a positive one raises the electrode's effective work function. A peak is one in the density of Kohn–Sham states on the oxide's atoms near the defect, between −5 and +2.8 eV, and isn't a charge transition level. An orbital of both spins that lay wholly on those atoms would count as two states.", "formation_energy_eV": {"HSE06": 0.36, "LAK": 0.45, "r²SCAN": 0.42, "PBEsol": 0.37}, "electron_barrier_of_the_clean_interface_eV": {"HSE06": 0.96, "LAK": 0.74, "r²SCAN": 0.75, "PBEsol": 0.64}, "shift_of_that_barrier_eV": {"HSE06": 0.11, "LAK": 0.1, "r²SCAN": 0.09, "PBEsol": 0.08}, "agreement_of_the_functionals": {"formation_energy": "the same sign in all, with a spread of 0.09 eV, or 23% of its mean size", "shift_of_the_barrier": "the same sign in all, with a spread of 0.03 eV, or 32% of its mean size"}, "relaxed_structure": {"r²SCAN": {"bonds_angstrom": {"H375": {"Zr337": 1.91, "Zr344": 2.06, "Ti10": 2.14}}, "broken_bonds_angstrom": {"Zr344–O372": 3.02}, "largest_move_of_a_host_atom_angstrom": {"within 5 Å": 0.29, "beyond": 0.07}, "near_atoms_angstrom": {"H375": [0.0, 0.0, 0.0], "Zr337": [-1.67, 0.74, -0.56], "Zr344": [0.67, -1.82, -0.69], "O370": [1.53, -1.06, 1.04], "Ti10": [-0.17, 0.03, 2.14], "O318": [-0.73, -0.85, -1.94], "O353": [-1.88, -0.73, 0.98], "O355": [-0.33, 2.07, 0.82], "O331": [1.76, -0.17, -1.57], "O319": [-0.29, 1.78, -1.91], "Hf305": [0.68, 0.45, -3.23], "O356": [-0.4, -3.25, 0.77], "O348": [2.77, 1.75, 1.01], "Zr341": [3.35, 0.72, -0.74], "Zr342": [0.73, 3.37, -0.72], "Ti14": [2.85, 0.06, 2.24], "O327": [-3.33, -0.23, -1.42]}}}, "other_minima_without_the_electronic_search": {"r²SCAN": [{"eV_higher": 0.31, "bonded_to": "two Ti and one Zr"}, {"eV_higher": 0.49, "bonded_to": "three Ti"}, {"eV_higher": 1.45, "bonded_to": "one O"}, {"eV_higher": 1.53, "bonded_to": "one O and one Zr"}]}, "electrons": {"HSE06": {"oxide_edges_nearest_the_defect_in_the_clean_stack_eV": {"valence": -4.62, "conduction": 0.95}, "those_edges_as_the_layer_of_defects_shifts_them_eV": {"valence": -4.54, "conduction": 1.02}, "peaks_that_it_adds_in_that_gap": [{"eV": -3.79, "state": "filled", "states_on_the_near_atoms": 1.5, "mostly_on": ["H375", "O370"]}], "bader_electrons_gained_by_the_electrode": -0.39, "bader_charges": {"H375": -0.52, "Zr337": 2.63, "Zr344": 2.66, "Ti10": 1.8}, "their_changes_from_the_clean_stack": {"Zr337": -0.08, "Zr344": -0.03, "Ti10": -0.04}, "shift_of_the_oxide's_bands_eV_by_distance_from_that_interface": {"4 Å": 0.07, "7 Å": 0.08, "9 Å": 0.06, "12 Å": 0.04, "15 Å": 0.03}}, "LAK": {"oxide_edges_nearest_the_defect_in_the_clean_stack_eV": {"valence": -3.84, "conduction": 0.73}, "those_edges_as_the_layer_of_defects_shifts_them_eV": {"valence": -3.78, "conduction": 0.8}, "peaks_that_it_adds_in_that_gap": [{"eV": -3.26, "state": "filled", "states_on_the_near_atoms": 1.4, "mostly_on": ["H375", "O370", "O355", "O353"]}], "bader_electrons_gained_by_the_electrode": -0.38, "bader_charges": {"H375": -0.54, "Zr337": 2.62, "Zr344": 2.65, "Ti10": 1.81}, "their_changes_from_the_clean_stack": {"Zr337": -0.07, "Zr344": -0.02, "Ti10": -0.04}, "spin_on_the_near_atoms_muB": 0.0, "shift_of_the_oxide's_bands_eV_by_distance_from_that_interface": {"4 Å": 0.07, "7 Å": 0.07, "9 Å": 0.05, "12 Å": 0.03, "15 Å": 0.02}}, "r²SCAN": {"oxide_edges_nearest_the_defect_in_the_clean_stack_eV": {"valence": -3.72, "conduction": 0.74}, "those_edges_as_the_layer_of_defects_shifts_them_eV": {"valence": -3.65, "conduction": 0.8}, "peaks_that_it_adds_in_that_gap": [{"eV": -3.09, "state": "filled", "states_on_the_near_atoms": 1.4, "mostly_on": ["H375", "O370", "O355", "O353"]}], "bader_electrons_gained_by_the_electrode": -0.36, "bader_charges": {"H375": -0.52, "Zr337": 2.58, "Zr344": 2.62, "Ti10": 1.77}, "their_changes_from_the_clean_stack": {"Zr337": -0.08, "Zr344": -0.03, "Ti10": -0.04}, "spin_on_the_near_atoms_muB": 0.0, "shift_of_the_oxide's_bands_eV_by_distance_from_that_interface": {"4 Å": 0.06, "7 Å": 0.07, "9 Å": 0.05, "12 Å": 0.03, "15 Å": 0.02}}, "PBEsol": {"oxide_edges_nearest_the_defect_in_the_clean_stack_eV": {"valence": -3.25, "conduction": 0.63}, "those_edges_as_the_layer_of_defects_shifts_them_eV": {"valence": -3.19, "conduction": 0.68}, "peaks_that_it_adds_in_that_gap": [{"eV": -2.7, "state": "filled", "states_on_the_near_atoms": 1.2, "mostly_on": ["H375", "O370", "O355"]}], "bader_electrons_gained_by_the_electrode": -0.34, "bader_charges": {"H375": -0.47, "Zr337": 2.46, "Zr344": 2.5, "Ti10": 1.68}, "their_changes_from_the_clean_stack": {"Zr337": -0.08, "Zr344": -0.03, "Ti10": -0.04}, "spin_on_the_near_atoms_muB": 0.0, "shift_of_the_oxide's_bands_eV_by_distance_from_that_interface": {"4 Å": 0.06, "7 Å": 0.06, "9 Å": 0.04, "12 Å": 0.02, "15 Å": 0.01}}}, "run_times": ["survey of an interstitial's places with the learned potential PET-MAD (375 atoms): 272 s on 16 vCPUs (AMD EPYC).", "search of the defect's forms with the learned potential PET-MAD (375 atoms): 381 s on 16 vCPUs (AMD EPYC).", "relaxation with r²SCAN, 7 runs (374 to 375 atoms): 123 to 518 s each on 32 vCPUs (AMD EPYC, Intel Xeon).", "single point with r²SCAN, 4 runs (374 to 375 atoms): 504 to 1,035 s each on 32 vCPUs (AMD EPYC).", "relaxations with a learned potential, and not DFT (375 atoms): 17 s on one shared H100.", "single point with HSE06, 3 runs (374 to 375 atoms): 135 to 2,319 s each on one H200.", "single point with LAK, 2 runs (374 to 375 atoms): 1,137 to 2,322 s each on 32 vCPUs (AMD EPYC, Intel Xeon).", "single point with PBEsol, 2 runs (374 to 375 atoms): 508 to 659 s each on 32 vCPUs (AMD EPYC)."]}